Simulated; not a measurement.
{"formula": "Ag2ZnSiS4", "space_group": "Pmn2_1", "property": "lattice thermal conductivity", "of": {"temperature_K": 600}, "method": {"name": "the phonons' Boltzmann equation with three-phonon, four-phonon and isotope scattering, and wave-like tunnelling between branches, on forces from r²SCAN", "program": "The DFT code, phono3py 4.13 and FourPhonon 1.3, with our own scripts for the force constants", "known_error": "In our tests near 300 K, some in PBEsol, crystals that were too anharmonic for this method or had imaginary modes came out at 0.3 to 4 times the measured value."}, "notes": ["The crystal is taken as perfectly ordered, and any mixing of its elements on one kind of site, as in a solid solution, would usually lower the conductivity, and greatly if their masses differ widely.", "Wavevectors q are in the reciprocal axes of the conventional cell.", "The remaining notes are on the crystal's structure and ground state.", "r²SCAN puts Cu's and Ag's filled d levels too high, so such a compound's gap is typically 0.6 to 1.1 eV too narrow, and can close."], "caution": "Some of these results are doubtful; see the notes after them.", "structure": {"cell": {"a": 7.321, "b": 7.045, "c": 6.444}, "sites": [["Ag", "4b", 0.2395, 0.1662, 0], ["Zn", "2a", 0, 0.3614, 0.4809], ["Si", "2a", 0, 0.6637, 0.9849], ["S", "2a", 0, 0.3909, 0.8452], ["S", "2a", 0, 0.6522, 0.3152], ["S", "4b", 0.2387, 0.8196, 0.8904]], "relaxed_in": "r²SCAN", "starting_structure": "a calculated one from the Open Quantum Materials Database"}, "values": {"conductivity_W_per_m_K": null}, "ground_state": {"method": "r²SCAN", "program": "dft", "energy_above_hull_meV_per_atom": 14, "magnetic_order": "none"}, "notes_on_the_results": {"notes": ["The conductivity isn't settled, since at 600 K the calculated widths of its phonons are on average 10.2% of their frequencies, and we trust this perturbation theory only up to 8%. Without four-phonon scattering, whose calculated rates are unsure once they are so high, the mean width would be 6.2%. The fitted force constants give no imaginary phonon.", "The solution itself came to 0.58 W/(m K), as a mean over directions. That and the figures below may be far off, and count as no values. In our tests, crystals that were too anharmonic mostly came out at 0.4 to 0.9 times their measured conductivities, but CuI at 4 times. The force constants were fitted to the forces in 86 randomly displaced supercells, with Born charges found by perturbation theory with r²SCAN.", "By direction, the solution came to 0.75 W/(m K) along a, 0.45 along b and 0.55 along c.", "The heat capacity is 1.93 MJ/(m³ K). In displacements as large as classical thermal motion's, the cubic forces are 29% of the harmonic ones. The strongest bonds set that figure, which says little of a loosely held atom. Over all the modes, most of which carry little heat, the phonons' widths are on average 10.2% of their frequencies, and would be 6.2% without four-phonon scattering. Four-phonon collisions make 35% of the scattering of those that carry the heat.", "Half of the heat is carried by phonons below 26 cm⁻¹, and nine tenths below 114, in a spectrum that reaches 548 and whose widest gap runs from 396 to 472. Half is carried by free paths of over 14 nm, in modes that hold 0.26% of the heat capacity. Half is carried by phonons that are faster than 1.8 km/s, and half by those that live longer than 5.6 ps. These medians follow whichever modes still carry the heat, so more scattering can raise them.", "By frequency, in steps of 25 cm⁻¹ from zero, the shares of the heat are 47, 25, 6, 10, 4, 0, 0, 1, 1 and 0%, with 5% above 250. By branch, counted from the lowest at each wavevector, the first 6 carry 28, 31, 8, 3, 2 and 1%, and the other 42 together 28%.", "These are the 8 modes with the largest shares of the heat on this mesh of 441 wavevectors, each with its number of equivalent wavevectors, its frequency, speed and lifetime, and their joint share: branch 1 at q = (1/7, 0, 0), ×2, 13 cm⁻¹, 2.1 km/s, 56 ps, 7.3%; branch 2 at q = (1/7, 0, 0), ×2, 13 cm⁻¹, 2.0 km/s, 58 ps, 6.9%; branch 2 at q = (0, 0, 1/9), ×2, 11 cm⁻¹, 1.8 km/s, 64 ps, 5.4%; branch 2 at q = (0, 1/7, 1/9), ×4, 19 cm⁻¹, 2.2 km/s, 14 ps, 3.5%; branch 3 at q = (0, 1/7, 0), ×2, 31 cm⁻¹, 4.3 km/s, 5.4 ps, 3.0%; branch 1 at q = (0, 1/7, 0), ×2, 12 cm⁻¹, 1.7 km/s, 33 ps, 2.9%; branch 1 at q = (0, 1/7, 1/9), ×4, 16 cm⁻¹, 1.7 km/s, 20 ps, 2.9%; branch 1 at q = (1/7, 1/7, 0), ×4, 18 cm⁻¹, 1.8 km/s, 17 ps, 2.8%. The modes nearest Γ also stand for the longer waves that the mesh misses, so their shares, and those of the lowest frequencies, depend on the mesh. The four-phonon rates are sampled at random, so the lifetime and share of a mode that is scattered mostly that way can be far off.", "It would be 50% higher without four-phonon scattering, the same with one isotope of each element, and the same by relaxation times, which treat every collision as resisting the flow. Tunnelling between modes gives 37% of it, or 0.22 W/(m K), which is left out of the shares of the heat above. Our own correction for the longest sound waves, which phono3py's mesh samples poorly, gives 13% of the conductivity. In grains of 100 nm, whose walls scatter every phonon, it is 0.50 W/(m K), or 86% as much. Of the heat in those grains, tunnelling aside, half is carried below 31 cm⁻¹ and nine tenths below 124, and the lowest three branches carry 58%. With the bulk crystal's tunnelling, the conductivity within such a grain is 0.62 W/(m K) along a, 0.40 along b and 0.47 along c. Tunnelling isn't calculated again for the mean values without four-phonon scattering, with one isotope of each element and in grains, but is held at 0.22 W/(m K).", "By the fitted force constants, the lowest optical mode at Γ is 35 cm⁻¹, moving the atoms mostly along a, with 90% of its kinetic energy on Ag and 10% on S; and the lowest mode of the waves that double the cell, at q = (0, 1/2, 0), is 28 cm⁻¹, moving the atoms mostly along a, with 64% of its kinetic energy on Ag, 21% on S and 11% on Zn. Under 40 cm⁻¹ the fit can be off by tens of cm⁻¹, and can hide a weak instability.", "At 600 K its phonons are strongly damped. Heat then also shifts their frequencies, which is left out, and can change the value by a third or more.", "A separate calculation of its harmonic spectrum, by frozen waves, found no imaginary mode at its own wavevectors.", "The remaining notes are on the crystal's structure and ground state.", "The crystal lies 14 meV per atom above another structure of this formula, one from the Materials Project in space group Pc."]}, "run_times": {"this_property": ["Drawing of randomly displaced supercells: 2 s on 4 vCPUs (Intel Xeon).", "r²SCAN single point, 90 runs: from 10 s (64 atoms, 4 k-points) to 40 s (80 atoms, 12 k-points) on 16 vCPUs (AMD EPYC), summing to 32 min.", "r²SCAN DFPT permittivity and Born charges with their ground state (16 atoms, 48 k-points, 150-point k-mesh for the density and further k-points of its own for the field's response): 85 s on 16 vCPUs (AMD EPYC).", "phono3py and FourPhonon, phonon Boltzmann transport with three-phonon scattering and randomly sampled four-phonon processes, after a fit of force constants to given forces (16 atoms, 441 three-phonon q-points): 3.0 min on 16 vCPUs (AMD EPYC).", "Together these used 9.6 vCPU-hours."]}}